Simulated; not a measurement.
{"formula": "KLi6IrO6", "space_group": "R-3m", "property": "dielectric response", "method": {"name": "r²SCAN finite displacements for the vibrations and the Born charges, by forces and Berry phases, and HSE06 perturbation theory for the electronic permittivity, at 0 K, in its magnetic order and averaged over that order's domains", "program": "dft", "known_error": "In our tests of this method on magnetic insulators in which HSE06 gave a value, most of them with a U, the electronic permittivity was typically 5% from the measured one (12 crystals, whose mean errors reached 10%), and the static one typically 7% (15, many measured at room temperature, whose mean errors reached 21%), but no tested crystal had a moment on a 4d or 5d metal."}, "notes": ["Perturbation theory here doesn't take r²SCAN with spin, so the electronic permittivity is HSE06's, on the same structure.", "The indices and the reflectance, at normal incidence, hold well below the gap and above the vibrations, and the polarisability is by Clausius and Mossotti's relation. A single permittivity is a mean over directions, and the single index and the reflectance follow from the mean electronic permittivity. The principal indices are listed lowest first, and the birefringence is their spread.", "Tensors have x along a and y in the plane of a and b, and a Born tensor is that of the atom at its site's listed position, with a row for each direction of the field.", "The listed frequencies are harmonic, at Γ and transverse, with each degenerate set given once. Stability away from Γ wasn't calculated.", "The values leave out spin–orbit coupling.", "The remaining notes are on the crystal's structure and ground state.", "The magnetic orders were compared without spin–orbit coupling, which is strong on Ir, and can change which is lowest.", "r²SCAN can choose the wrong magnetic order, or give one to a crystal that really has none."], "caution": "Some of these results are doubtful; see the notes after them.", "values": {"static_permittivity": 9.84, "electronic_permittivity": 3.73, "ionic_permittivity": 6.11, "refractive_index": 1.93, "principal_refractive_indices": [1.911, 1.94, 1.94], "birefringence": 0.029, "reflectance_below_the_gap": 0.101, "electronic_polarisability_Å3_per_formula_unit": 15.5, "static_permittivity_tensor": [[9.96, 0, 0], [0, 9.96, 0], [0, 0, 9.6]], "electronic_permittivity_tensor": [[3.76, 0, 0], [0, 3.76, 0], [0, 0, 3.65]], "born_charges_e": [{"site": "K", "mean": 1.33, "tensor": [[1.23, 0, 0], [0, 1.23, 0], [0, 0, 1.53]]}, {"site": "Li", "mean": 1.01, "tensor": [[1.25, 0, 0], [0, 0.82, 0.44], [0, 0.25, 0.96]]}, {"site": "Ir", "mean": 4.43, "tensor": [[4.6, 0, 0], [0, 4.6, 0], [0, 0, 4.1]]}, {"site": "O", "mean": -1.97, "tensor": [[-2.29, 0.49, -0.85], [0.49, -1.72, 0.49], [-0.84, 0.48, -1.9]]}], "infrared_active_frequencies_cm-1": [97, 126, 269, 331, 349, 394, 402, 447, 489, 549, 555, 606], "permittivity_that_each_adds": [0.63, 1.09, 0.01, 0.23, 0.01, 0.16, 0.0, 0.63, 2.72, 0.56, 0.0, 0.07], "other_optical_frequencies_cm-1": [134, 264, 320, 348, 378, 441, 447, 448, 461, 543, 549, 559, 624, 672], "highest_polar_longitudinal_frequency_cm-1": 727}, "structure": {"cell": {"a": 8.161, "c": 7.107}, "sites": [["K", "3a", 0, 0, 0], ["Li", "18g", 0.3393, 0, 0.5], ["Ir", "3b", 0, 0, 0.5], ["O", "18h", 0.1177, 0.8823, 0.6565]], "relaxed_in": "r²SCAN", "starting_structure": "a calculated one from the Materials Project"}, "ground_state": {"method": "r²SCAN", "program": "dft", "energy_above_hull_meV_per_atom": 0, "magnetic_order": "antiferromagnetic"}, "notes_on_the_results": {"notes": ["Of the 6.11 that the ions add to the mean permittivity, 2.72 comes from the vibration at 489 cm⁻¹ (kinetic energy 52% Li and 47% O), 1.09 from that at 126 cm⁻¹ (84% K and 10% Ir) and 0.63 from that at 97 cm⁻¹ (87% K). The polar vibrations' mean frequency, weighted by what each adds and taken over inverse squares, is 198 cm⁻¹.", "The lowest optical vibration's kinetic energy is 87% K, and the highest one's 97% O.", "Where the gap without exact exchange is narrow or closed, as it is here, HSE06's electronic permittivity can be far off.", "The structure's symmetry forbids piezoelectricity.", "For comparison, the crystal was relaxed again and calculated wholly in PBEsol, with a U of 2.5 eV on Ir. Its volume there is 0.2% smaller. Its gap on the k-mesh is then 0.57 eV. That gives a mean electronic permittivity of 4.96 and a static one of 11.6, with the lowest vibration at 87 cm⁻¹. That relaxation, and any run in PBEsol with phonons or Berry phases, count in this record's times, but not in its values.", "The remaining notes are on the crystal's structure and ground state.", "A distortion to a lower symmetry strains the crystal by up to 1.4% and shifts atoms by up to 0.03 Å, which is averaged out in the structure that is given.", "Without a U, the gap in r²SCAN of a compound with moments on an open d shell can be several times too narrow.", "By the formula's charges, its Ir has four 5d electrons, and in an octahedron spin–orbit coupling usually leaves such an ion with no moment (J = 0). So the real crystal may well have no moments on Ir, and no order of them. In our tests K₂OsBr₆ and Ba₂YIrO₆ kept their moments even with the coupling, though both are really non-magnetic (Warzanowski et al., doi:10.1103/PhysRevB.108.125120, 2023; and Hammerath et al., arXiv:1707.06027, 2017)."]}, "run_times": {"this_property": ["r²SCAN finite-difference Γ-point phonons with their ground state (28 atoms, 144 k-points, spin-polarised): 11 min on 16 vCPUs (AMD EPYC).", "r²SCAN single point with Berry-phase polarisation, 24 runs (28 atoms, 210 k-points, spin-polarised): 14 to 79 s each on 16 vCPUs, summing to 21 min.", "HSE06 single point (28 atoms, 36 k-points, spin-polarised): 32 s on 16 vCPUs (AMD EPYC).", "HSE06 DFPT permittivity and Born charges with their ground state (28 atoms, 36 k-points, further k-points of its own for the field's response, spin-polarised): 5.0 min on 32 vCPUs (AMD EPYC).", "PBEsol+U single point, 2 runs (28 atoms, 40 k-points, spin-polarised): 17 to 19 s each on 4 vCPUs (AMD EPYC).", "PBEsol+U single point, 2 runs (28 atoms, spin-polarised): 17 s (144 k-points) and 20 s (160 k-points) on 16 vCPUs (AMD EPYC).", "PBEsol+U search for the lowest filling of the orbitals (28 atoms, 12 k-points, spin-polarised, light settings): 49 s on 4 vCPUs (AMD EPYC).", "PBEsol+U relaxation (28 atoms, 72 k-points, spin-polarised, 7 steps): 21 s on 16 vCPUs (AMD EPYC).", "PBEsol+U single point with band energies, 3 runs (28 atoms, 144 k-points, spin-polarised): from 15 s (bands at 10 k-points) to 33 s (bands at 160 k-points) on 16 vCPUs (AMD EPYC), summing to 66 s.", "PBEsol+U DFPT Γ-point phonons, permittivity and Born charges with their ground state (28 atoms, 144 k-points, further k-points of its own for the field's response, spin-polarised): 3.1 min on 16 vCPUs (AMD EPYC).", "Together these used 13 vCPU-hours."]}}